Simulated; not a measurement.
{"formula": "Na2SnGeBr6", "space_group": "R3", "property": "Bader charges", "method": {"name": "r²SCAN+rVV10, with Bader's analysis of the density", "program": "our DFT code", "known_error": "In our tests on over 100 crystals, our DFT code's and VASP's mean charges of an element differed by 0.01 e in the median, and by about 0.3 e at most, in perchlorates, where our DFT code's match a calculation with all the electrons."}, "notes": ["A Bader charge is not an oxidation state: in a salt it's usually smaller, and in an alloy it also counts how the atoms share the space.", "Our own script averages the atoms' charges, and gives any maximum of the density on a bond between two like atoms of a non-metal or metalloid to those atoms.", "The values leave out spin–orbit coupling.", "The remaining notes are on the crystal's structure and ground state.", "The gap of a halide in r²SCAN+rVV10 is typically 25 to 35% too narrow, by our tests.", "With spin–orbit coupling a gap in r²SCAN+rVV10 is usually too narrow, so it needn't be nearer the real one than the gap without."], "structure": {"cell": {"a": 7.408, "c": 20.181}, "sites": [["Na", "3a", 0, 0, 0], ["Na", "3a", 0, 0, 0.4902], ["Sn", "3a", 0, 0, 0.1803], ["Ge", "3a", 0, 0, 0.6704], ["Br", "9b", -0.0019, 0.2995, 0.0977], ["Br", "9b", 0.0263, 0.7265, 0.5972]], "relaxed_in": "r²SCAN+rVV10", "starting_structure": "a calculated one from the Alexandria database"}, "values": {"mean_charges_e": {"Na": 0.87, "Sn": 1.18, "Ge": 1.01, "Br": -0.66}, "mean_basin_volumes_Å3": {"Na": 9.6, "Sn": 25.7, "Ge": 20.0, "Br": 41.1}}, "ground_state": {"method": "r²SCAN+rVV10", "program": "our DFT code", "energy_above_hull_meV_per_atom": 30, "magnetic_order": "none"}, "notes_on_the_results": {"notes": ["The basins leave out 3% of the cell, where the density is under 0.001 electrons per bohr³."]}, "run_times": {"this_property": ["Our DFT code, r²SCAN+rVV10 single point with Bader charges (10 atoms, 5×5×5 k-mesh): 68 s on 4 vCPUs (Intel Xeon)."]}}